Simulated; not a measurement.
{"formula": "LaBiO4", "space_group": "P2_1/c", "property": "phonon spectrum", "method": {"name": "harmonic phonons by finite displacements in r²SCAN", "program": "The DFT code for the forces and phonopy 4.13 for the interpolation, with our own scripts for the force constants and sums", "known_error": "In our tests of r²SCAN on insulators without moments, the highest optical frequency at Γ, without any longitudinal shift, was typically 1.3% from the measured one (91 crystals) and the entropy at 298 K 1.2% (62), with nine in ten within about 6 and 4%, but one soft polar mode was 30% too low."}, "notes": ["The force constants are from frozen waves at 8 distinct wavevectors, on a superlattice that is at least 11 Å across.", "The LO–TO splitting is from Born charges and ε∞ found by perturbation theory with r²SCAN.", "The optical frequencies at Γ are without the shift of the longitudinal modes.", "The sums over the modes are given whether or not the crystal survives to each temperature, and leave out anharmonicity and thermal expansion.", "An instability between the calculated wavevectors could be missed, as could a weak one to a uniform strain.", "The Debye temperature is that of a Debye spectrum with the same mean frequency, and can lie far from the usual one, which rests on the sound waves.", "The dispersion's lines are in the reciprocal axes of the conventional cell, and run from Γ up to the wave that doubles the primitive cell. A point with * is interpolated, which is least sure for the lowest branches, and can make a real mode imaginary. At ζ = 0 the longitudinal modes have their shift for that direction.", "Wavevectors q are in the reciprocal axes of the conventional cell.", "The vibrations are calculated without spin–orbit coupling, which can shift them with such heavy atoms.", "The remaining notes are on the crystal's structure and ground state.", "The gap in r²SCAN is typically 20 to 30% too narrow, by our tests."], "values": {"has_imaginary_modes": false, "highest_frequency_cm-1": 653, "optical_frequencies_at_gamma_cm-1": [63, 70, 93, 95, 101, 102, 103, 110, 115, 122, 126, 126, 136, 138, 139, 140, 150, 151, 154, 159, 165, 166, 180, 180, 203, 210, 217, 229, 235, 240, 244, 257, 258, 274, 277, 288, 291, 308, 310, 326, 336, 336, 348, 358, 362, 369, 378, 393, 396, 396, 413, 437, 439, 459, 464, 468, 495, 515, 531, 550, 566, 567, 567, 571, 590, 604, 620, 632, 644], "highest_longitudinal_frequency_at_gamma_cm-1": 653, "frequencies_at_zone_boundary_cm-1": {"q = (1/2, 0, 0)": [39, 41, 53, 64, 86, 92, 93, 97, 98, 105, 108, 109, 119, 121, 126, 129, 143, 144, 148, 148, 152, 155, 166, 166, 167, 178, 179, 209, 213, 216, 223, 233, 240, 245, 252, 261, 272, 281, 290, 292, 300, 306, 332, 339, 350, 361, 365, 366, 371, 392, 395, 409, 411, 417, 432, 442, 463, 478, 488, 492, 507, 542, 557, 560, 570, 574, 581, 605, 605, 631, 632, 643], "q = (0, 0, 1/2)": [45, 45, 63, 63, 89, 89, 98, 98, 107, 107, 112, 112, 123, 123, 131, 131, 137, 137, 144, 144, 149, 149, 161, 161, 167, 167, 192, 192, 211, 211, 233, 233, 234, 234, 268, 268, 276, 276, 291, 291, 328, 328, 334, 334, 361, 361, 365, 365, 376, 376, 385, 385, 408, 408, 457, 457, 472, 472, 483, 483, 522, 522, 560, 560, 570, 570, 585, 585, 627, 627, 640, 640], "q = (1/2, 0, 1/2)": [60, 60, 75, 75, 86, 86, 89, 89, 106, 106, 112, 112, 122, 122, 131, 131, 138, 138, 147, 147, 155, 155, 159, 159, 166, 166, 186, 186, 215, 215, 228, 228, 234, 234, 270, 270, 280, 280, 283, 283, 323, 323, 337, 337, 341, 341, 369, 369, 378, 378, 402, 402, 414, 414, 439, 439, 471, 471, 498, 498, 526, 526, 540, 540, 573, 573, 591, 591, 628, 628, 635, 635], "q = (0, 1/2, 0)": [67, 67, 78, 78, 79, 79, 91, 91, 95, 95, 100, 100, 110, 110, 127, 127, 140, 140, 155, 155, 162, 162, 169, 169, 176, 176, 183, 183, 201, 201, 253, 253, 264, 264, 266, 266, 278, 278, 285, 285, 317, 317, 333, 333, 356, 356, 369, 369, 380, 380, 393, 393, 420, 420, 444, 444, 471, 471, 490, 490, 538, 538, 555, 555, 576, 576, 582, 582, 620, 620, 638, 638], "q = (1/2, 1/2, 0)": [70, 70, 74, 74, 86, 86, 89, 89, 95, 95, 100, 100, 119, 119, 126, 126, 133, 133, 156, 156, 162, 162, 168, 168, 178, 178, 197, 197, 202, 202, 251, 251, 257, 257, 260, 260, 272, 272, 290, 290, 312, 312, 338, 338, 356, 356, 371, 371, 375, 375, 400, 400, 438, 438, 441, 441, 452, 452, 483, 483, 547, 547, 560, 560, 572, 572, 580, 580, 619, 619, 639, 639], "q = (0, 1/2, 1/2)": [70, 70, 76, 76, 82, 82, 92, 92, 98, 98, 108, 108, 121, 121, 127, 127, 136, 136, 155, 155, 162, 162, 167, 167, 170, 170, 186, 186, 208, 208, 248, 248, 257, 257, 270, 270, 279, 279, 280, 280, 314, 314, 333, 333, 353, 353, 372, 372, 378, 378, 385, 385, 428, 428, 435, 435, 490, 490, 491, 491, 528, 528, 553, 553, 567, 567, 576, 576, 632, 632, 635, 635], "q = (1/2, 1/2, 1/2)": [72, 72, 80, 80, 87, 87, 90, 90, 107, 107, 114, 114, 122, 122, 124, 124, 139, 139, 152, 152, 157, 157, 164, 164, 178, 178, 189, 189, 211, 211, 247, 247, 252, 252, 266, 266, 273, 273, 281, 281, 312, 312, 326, 326, 357, 357, 360, 360, 388, 388, 398, 398, 431, 431, 437, 437, 484, 484, 496, 496, 534, 534, 535, 535, 571, 571, 579, 579, 633, 633, 634, 634]}, "dispersion_cm-1": {"(ζ, 0, 0)": {"ζ = 0": [0, 0, 0, 63, 70, 93, 95, 101, 103, 104, 110, 115, 122, 126, 127, 135, 139, 140, 150, 150, 154, 159, 161, 165, 166, 180, 180, 209, 210, 217, 229, 239, 240, 244, 258, 264, 274, 277, 288, 291, 308, 310, 326, 336, 336, 348, 362, 368, 378, 393, 396, 397, 413, 414, 439, 441, 459, 468, 495, 515, 531, 531, 550, 566, 567, 571, 572, 604, 605, 631, 632, 644], "ζ = 1/4*": [24, 24, 52, 64, 67, 89, 93, 102, 103, 103, 105, 119, 122, 123, 127, 135, 135, 142, 150, 152, 153, 158, 162, 165, 166, 178, 180, 210, 211, 216, 226, 237, 240, 244, 255, 266, 266, 284, 286, 291, 306, 307, 329, 338, 346, 349, 362, 369, 376, 394, 395, 402, 410, 416, 441, 448, 449, 469, 501, 503, 512, 537, 555, 564, 570, 570, 577, 604, 605, 631, 632, 643], "ζ = 1/2": [39, 41, 53, 64, 86, 92, 93, 97, 98, 105, 108, 109, 119, 121, 126, 129, 143, 144, 148, 148, 152, 155, 166, 166, 167, 178, 179, 209, 213, 216, 223, 233, 240, 245, 252, 261, 272, 281, 290, 292, 300, 306, 332, 339, 350, 361, 365, 366, 371, 392, 395, 409, 411, 417, 432, 442, 463, 478, 488, 492, 507, 542, 557, 560, 570, 574, 581, 605, 605, 631, 632, 643]}, "(0, ζ, 0)": {"ζ = 0": [0, 0, 0, 63, 70, 94, 95, 101, 102, 103, 115, 122, 126, 126, 126, 136, 138, 139, 140, 150, 151, 154, 159, 165, 167, 180, 180, 203, 216, 217, 229, 235, 240, 257, 258, 260, 274, 278, 288, 291, 308, 310, 335, 336, 348, 354, 358, 362, 369, 388, 393, 396, 413, 437, 439, 459, 464, 468, 476, 495, 531, 531, 550, 567, 567, 571, 590, 604, 610, 620, 632, 653], "ζ = 1/4*": [37, 44, 67, 70, 75, 91, 92, 97, 98, 102, 111, 112, 113, 119, 119, 131, 137, 140, 145, 148, 159, 162, 162, 168, 168, 181, 183, 198, 207, 208, 242, 244, 255, 258, 263, 270, 270, 273, 288, 291, 312, 315, 334, 340, 344, 361, 363, 369, 371, 386, 391, 395, 403, 439, 442, 448, 470, 472, 476, 497, 531, 535, 550, 562, 570, 574, 589, 593, 617, 618, 633, 648], "ζ = 1/2": [67, 67, 78, 78, 79, 79, 91, 91, 95, 95, 100, 100, 110, 110, 127, 127, 140, 140, 155, 155, 162, 162, 169, 169, 176, 176, 183, 183, 201, 201, 253, 253, 264, 264, 266, 266, 278, 278, 285, 285, 317, 317, 333, 333, 356, 356, 369, 369, 380, 380, 393, 393, 420, 420, 444, 444, 471, 471, 490, 490, 538, 538, 555, 555, 576, 576, 582, 582, 620, 620, 638, 638]}, "(0, 0, ζ)": {"ζ = 0": [0, 0, 0, 63, 70, 93, 95, 101, 103, 104, 110, 115, 122, 126, 127, 135, 139, 139, 140, 150, 154, 154, 159, 166, 171, 180, 180, 205, 210, 217, 229, 236, 240, 244, 258, 263, 274, 277, 288, 308, 310, 326, 336, 336, 348, 358, 362, 368, 378, 380, 393, 396, 397, 413, 439, 459, 462, 468, 487, 495, 515, 531, 550, 566, 567, 571, 589, 604, 619, 629, 632, 644], "ζ = 1/4*": [24, 32, 56, 58, 83, 88, 89, 96, 101, 110, 113, 120, 122, 129, 130, 131, 132, 132, 146, 147, 148, 156, 160, 164, 168, 175, 182, 204, 209, 214, 228, 235, 236, 241, 260, 269, 273, 277, 289, 303, 316, 330, 334, 336, 354, 360, 365, 366, 376, 378, 389, 390, 403, 412, 445, 461, 464, 473, 486, 489, 510, 544, 545, 563, 564, 574, 589, 594, 622, 631, 635, 643], "ζ = 1/2": [45, 45, 63, 63, 89, 89, 98, 98, 107, 107, 112, 112, 123, 123, 131, 131, 137, 137, 144, 144, 149, 149, 161, 161, 167, 167, 192, 192, 211, 211, 233, 233, 234, 234, 268, 268, 276, 276, 291, 291, 328, 328, 334, 334, 361, 361, 365, 365, 376, 376, 385, 385, 408, 408, 457, 457, 472, 472, 483, 483, 522, 522, 560, 560, 570, 570, 585, 585, 627, 627, 640, 640]}}, "density_of_states": {"bin_width_cm-1": 40, "percent_of_modes": [0, 5, 13, 12, 8, 5, 9, 5, 6, 8, 4, 5, 3, 5, 6, 5, 1]}, "mean_frequency_cm-1": 298, "mean_frequency_by_element_cm-1": {"La": 133, "Bi": 154, "O": 375}, "debye_temperature_of_the_mean_frequency_K": 572, "widest_gap_cm-1": 6, "branch_groups": [{"branches": 30, "range_cm-1": [0, 217], "kinetic_energy_percent": {"La": 38, "Bi": 34, "O": 28}}, {"branches": 42, "range_cm-1": [223, 653], "kinetic_energy_percent": {"O": 94}}], "zero_point_energy_meV_per_atom": 55.4, "vibrational_free_energy_meV_per_atom": {"50 K": 55, "100 K": 53, "200 K": 41, "298 K": 21, "600 K": -79, "1000 K": -269}, "vibrational_entropy_J_per_K_mol_atoms": {"50 K": 2.0, "100 K": 6.7, "200 K": 16.0, "298 K": 23.5, "600 K": 39.1, "1000 K": 51.4}, "isochoric_heat_capacity_J_per_K_mol_atoms": {"50 K": 4.2, "100 K": 9.9, "200 K": 17.0, "298 K": 20.4, "600 K": 23.6, "1000 K": 24.4}, "isochoric_specific_heat_at_298_K_J_per_g_K": 0.298, "mean_on_site_force_constant_N_per_m": {"La": 178, "Bi": 422, "O": 155}, "rms_displacement_along_one_axis_at_298_K_Å": {"La": 0.073, "Bi": 0.061, "O": 0.094}, "rms_displacement_along_one_axis_at_0_K_Å": {"La": 0.033, "Bi": 0.027, "O": 0.06}, "rms_displacement_by_axis_at_298_K_Å": {"La": {"a": 0.08, "b": 0.069, "c": 0.067}, "Bi": {"a": 0.062, "b": 0.061, "c": 0.06}, "O": {"a": 0.097, "b": 0.09, "c": 0.093}}}, "structure": {"cell": {"a": 7.945, "b": 5.706, "c": 8.001, "beta": 99.07}, "sites": [["La", "4e", 0.1429, 0.2323, 0.3959], ["Bi", "4e", 0.3375, 0.7304, 0.191], ["O", "4e", 0.1169, 0.5146, 0.1681], ["O", "4e", 0.1631, 0.5036, 0.626], ["O", "4e", 0.3283, 0.6259, 0.9365], ["O", "4e", 0.4305, 0.0958, 0.8063]], "relaxed_in": "r²SCAN", "starting_structure": "a calculated one from the Alexandria database"}, "ground_state": {"method": "r²SCAN", "program": "dft", "energy_above_hull_meV_per_atom": 0, "magnetic_order": "none"}, "notes_on_the_results": {"notes": ["The zone's boundary is listed only where a wave doubles the cell. The softest mode there has 56% of its kinetic energy on Bi, 28% on La and 17% on O, and moves the atoms mostly along b."]}, "run_times": {"this_property": ["r²SCAN single point, 163 runs: from 10 s (24 atoms, 64 k-points) to 2.0 min (48 atoms, 32 k-points) on 16 vCPUs, summing to 1.8 h.", "r²SCAN DFPT permittivity and Born charges with their ground state (24 atoms, 72 k-points, further k-points of its own for the field's response): 1.9 min on 16 vCPUs (AMD EPYC).", "phonopy, phonon spectrum and thermal properties from given force constants (24 atoms): 6 s on 4 vCPUs (AMD EPYC).", "phonopy, phonon density of states from given force constants (24 atoms): 3 s on 4 vCPUs (AMD EPYC).", "phonopy, phonon dispersion from given force constants (24 atoms): 2 s on 4 vCPUs (AMD EPYC).", "Together these used 29 vCPU-hours."]}}